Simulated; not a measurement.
{"formula": "CaLa", "space_group": "P-3m1", "property": "magnetic ground state among collinear orders", "method": {"name": "r²SCAN", "program": "dft", "known_error": "On metals with no moment on V to Ni or in an f shell in our tests, it told rightly whether a magnet has a net moment or is an antiferromagnet in 4 of 7, gave moments to 7 of 18 that have no magnetic order, and made weak magnets' moments several times too large. Its competing phases and elements may have used any of our builds. Put on one zero, their energies agreed within 0.13 meV per atom in nine of ten, but about one magnetic run in fifty ended in another state."}, "notes": ["The moments are spins alone, and a site's is that within a sphere whose radius is about 0.4 of its atom's shortest bond.", "r²SCAN can give a metal moments that are too large, or that the real one lacks, and can choose the wrong order."], "caution": "Some of these results are doubtful; see the notes after them.", "values": {"magnetic_order": "ferromagnetic", "kind_of_order_is_decided_in_this_method": true, "net_moment_μB_per_formula_unit": 0.14, "magnetisation_T": 0.02, "site_moments_μB": {"Ca": -0.1, "La": 0.21}, "spin_polarisation_at_fermi_level_percent": -13, "list_of_orders": [{"order": "parallel spins", "energy_meV_per_magnetic_atom": 0}, {"order": "parallel spins (0.1 μB on La)", "energy_meV_per_magnetic_atom": 17.7}, {"order": "spins opposed in none of the La–La pairs at 5.37 Å and all at 10.01 Å", "energy_meV_per_magnetic_atom": 17.9}, {"order": "spins opposed in 1/3 of the La–La pairs at 5.37 Å and all at 10.01 Å (0.2 μB on only half of the La)", "energy_meV_per_magnetic_atom": 58}]}, "structure": {"cell": {"a": 3.865, "c": 12.723}, "sites": [["Ca", "2d", "1/3", "2/3", 0.129], ["La", "2d", "1/3", "2/3", 0.6173]], "relaxed_in": "r²SCAN", "starting_structure": "a calculated one from the Alexandria database"}, "ground_state": {"method": "r²SCAN", "program": "dft", "energy_above_hull_meV_per_atom": 8}, "notes_on_the_results": {"notes": ["By their coarse meshes of k-points, the list's energies can be several meV off.", "The polarisation is averaged over about 0.1 eV, and is negative since it favours the minority spin.", "This is the lowest state found from ten collinear starts. The list's distances and energies, per La, are from rougher runs with fewer k-points, on the structure relaxed from parallel spins. With the two compared states relaxed and with the full k-points, the best other state lies 14.4 meV per La higher. The list leaves out the state without moments, which lies at +65."]}}